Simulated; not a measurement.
{"material": "amorphous Nb₀.₇Hf₀.₃O₂.₃₅ on 4H-SiC", "family": "amorphous insulators on GaN and silicon carbide", "design": {"channel": "4H-SiC", "host": "Nb", "guest": "Hf", "share": 0.3, "nitrogen": 0}, "what": "one periodic stack of amorphous Nb₀.₇Hf₀.₃O₂.₃₅ and 4H-SiC(0001), with two interfaces", "formula": "Hf8Nb20C120H24O78Si120", "method": "Quenched from the melt with the learned potential PET-MAD, and partly relaxed in r²SCAN with the channel's inner planes held. The barriers use this stack's line-up, HSE06 edges for the channel, and dielectric-dependent PBE0 edges for the vibrating glass. The channel is two mirrored halves, whose backs are capped with hydrogen and face each other across a gap.", "check_against_measurements": {"summary": "Barriers for holes were compared with 18 photoemission values from three groups, mostly of simple oxides on GaN. A change of insulator within one group's values was 0.63 eV off, against 1.03 eV for predicting no change, but among the metal oxides alone it was hardly better than predicting no change. Barriers for electrons failed the same check (1.6 eV off, no better than no change), and oxynitrides, the interface's own dipole and the other properties are unchecked.", "properties": {"barrier for holes": {"bar": "missed, with an error in a change of 0.63 eV, where 0.5 was allowed and predicting no change gives 1.03", "least_change_taken_as_resolved": "0.65 eV"}}, "failed": {"barrier for electrons": "an error in a change of 1.63 eV, against a bar of 0.50 and 1.60 for predicting no change"}}, "known_limit": "Against 12 measured cases on GaN and SiC, ten of this method's conduction edges were within about 0.8 eV, as often high as low. MgO's was about 3 eV too low, and that of an oxide of Al and Ti 1.5 eV too high. So a change in the barrier for electrons between insulators was no better than predicting none.", "caveats": ["By our own rule, a cell is partly crystallised if its cations' strongest Bragg peak is over half a perfect crystal's. Glassy ones have 0.15 to 0.4 of it, and some lie between.", "The hybrid's gaps of these glasses can miss those of real films by about 2 eV either way. Silica's is 9.9 eV against a measured 8.9 (Afanas'ev and Stesmans, 2000), and MgO's barriers on GaN are 2.3 eV for holes and 0.1 for electrons, against a measured 1.2 and 2.8 (Supardan and colleagues, 2019)."], "quench_ps": 13.8, "partly_crystallised": false, "strongest_bragg_peak_of_the_cations": 0.38, "barriers_ev": {"electrons": 0.505, "holes": 1.899}, "r2scan_gap_at_one_k_point_ev": 1.326, "largest_force_left_ev_angstrom": 0.076, "structure_from_learned_potential": {"lattice_angstrom": [[9.228, 5.328, 0.0], [-9.228, 5.328, 0.0], [0.0, 0.0, 50.219]], "sites_fractional": [["Si", 0.0018, 0.5005, 0.5457], ["Si", 0.1681, 0.8365, 0.5466], ["Si", 0.9987, 0.9992, 0.5455], ["Si", 0.1668, 0.3316, 0.5443], ["Si", 0.3311, 0.6653, 0.546], ["Si", 0.3336, 0.165, 0.5465], ["Si", 0.5032, 0.4997, 0.5461], ["Si", 0.6672, 0.835, 0.5463], ["Si", 0.5012, 0.9994, 0.5461], ["Si", 0.6684, 0.3346, 0.5458], ["Si", 0.8336, 0.6689, 0.546], ["Si", 0.833, 0.1694, 0.5456], ["C", 0.1668, 0.6682, 0.5337], ["C", 0.335, 0.0003, 0.5334], ["C", 0.167, 0.1656, 0.5334], ["C", 0.3351, 0.4999, 0.5337], ["C", 0.4989, 0.831, 0.5338], ["C", 0.5005, 0.3324, 0.5337], ["C", 0.6671, 0.6683, 0.5334], ["C", 0.833, 0.0018, 0.5334], ["C", 0.6665, 0.1677, 0.5332], ["C", 0.8352, 0.5019, 0.5336], ["C", 0.0003, 0.8334, 0.5333], ["C", 0.001, 0.3339, 0.5328], ["Si", 0.1666, 0.6672, 0.4958], ["Si", 0.3337, 0.0001, 0.4959], ["Si", 0.1667, 0.1662, 0.4956], ["Si", 0.334, 0.5003, 0.4957], ["Si", 0.4996, 0.8327, 0.4959], ["Si", 0.5, 0.3328, 0.4959], ["Si", 0.6667, 0.6671, 0.4958], ["Si", 0.8331, 0.0003, 0.4957], ["Si", 0.6663, 0.1668, 0.4957], ["Si", 0.8338, 0.5006, 0.4958], ["Si", 1.0, 0.8331, 0.4957], ["Si", 0.9999, 0.3333, 0.4954], ["C", 0.1667, 0.5, 0.4831], ["C", 0.3333, 0.8333, 0.4831], ["C", 0.1667, 1.0, 0.4831], ["C", 0.3333, 0.3333, 0.4831], ["C", 0.5, 0.6667, 0.4831], ["C", 0.5, 0.1667, 0.4831], ["C", 0.6667, 0.5, 0.4831], ["C", 0.8333, 0.8333, 0.4831], ["C", 0.6667, 1.0, 0.4831], ["C", 0.8333, 0.3333, 0.4831], ["C", 0.0, 0.6667, 0.4831], ["C", 0.0, 0.1667, 0.4831], ["Si", 0.1667, 0.5, 0.4454], ["Si", 0.3333, 0.8333, 0.4454], ["Si", 0.1667, 1.0, 0.4454], ["Si", 0.3333, 0.3333, 0.4454], ["Si", 0.5, 0.6667, 0.4454], ["Si", 0.5, 0.1667, 0.4454], ["Si", 0.6667, 0.5, 0.4454], ["Si", 0.8333, 0.8333, 0.4454], ["Si", 0.6667, 1.0, 0.4454], ["Si", 0.8333, 0.3333, 0.4454], ["Si", 0.0, 0.6667, 0.4454], ["Si", 0.0, 0.1667, 0.4454], ["C", 0.1667, 0.6667, 0.4329], ["C", 0.3333, 0.0, 0.4329], ["C", 0.1667, 0.1667, 0.4329], ["C", 0.3333, 0.5, 0.4329], ["C", 0.5, 0.8333, 0.4329], ["C", 0.5, 0.3333, 0.4329], ["C", 0.6667, 0.6667, 0.4329], ["C", 0.8333, 0.0, 0.4329], ["C", 0.6667, 0.1667, 0.4329], ["C", 0.8333, 0.5, 0.4329], ["C", 0.0, 0.8333, 0.4329], ["C", 0.0, 0.3333, 0.4329], ["Si", 0.1667, 0.6667, 0.3953], ["Si", 0.3333, 0.0, 0.3953], ["Si", 0.1667, 0.1667, 0.3953], ["Si", 0.3333, 0.5, 0.3953], ["Si", 0.5, 0.8333, 0.3953], ["Si", 0.5, 0.3333, 0.3953], ["Si", 0.6667, 0.6667, 0.3953], ["Si", 0.8333, 0.0, 0.3953], ["Si", 0.6667, 0.1667, 0.3953], ["Si", 0.8333, 0.5, 0.3953], ["Si", 0.0, 0.8333, 0.3953], ["Si", 0.0, 0.3333, 0.3953], ["C", 1.0, 0.5, 0.3829], ["C", 0.1667, 0.8333, 0.3829], ["C", 0.0, 0.0, 0.3829], ["C", 0.1667, 0.3333, 0.3829], ["C", 0.3333, 0.6667, 0.3829], ["C", 0.3333, 0.1667, 0.3829], ["C", 0.5, 0.5, 0.3829], ["C", 0.6667, 0.8333, 0.3829], ["C", 0.5, 1.0, 0.3829], ["C", 0.6667, 0.3333, 0.3829], ["C", 0.8333, 0.6667, 0.3829], ["C", 0.8333, 0.1667, 0.3829], ["Si", 1.0, 0.5, 0.3451], ["Si", 0.1667, 0.8333, 0.3451], ["Si", 0.0, 0.0, 0.3451], ["Si", 0.1667, 0.3333, 0.3451], ["Si", 0.3333, 0.6667, 0.3451], ["Si", 0.3333, 0.1667, 0.3451], ["Si", 0.5, 0.5, 0.3451], ["Si", 0.6667, 0.8333, 0.3451], ["Si", 0.5, 1.0, 0.3451], ["Si", 0.6667, 0.3333, 0.3451], ["Si", 0.8333, 0.6667, 0.3451], ["Si", 0.8333, 0.1667, 0.3451], ["C", 0.1667, 0.6667, 0.3326], ["C", 0.3333, 0.0, 0.3326], ["C", 0.1667, 0.1667, 0.3326], ["C", 0.3333, 0.5, 0.3326], ["C", 0.5, 0.8333, 0.3326], ["C", 0.5, 0.3333, 0.3326], ["C", 0.6667, 0.6667, 0.3326], ["C", 0.8333, 0.0, 0.3326], ["C", 0.6667, 0.1667, 0.3326], ["C", 0.8333, 0.5, 0.3326], ["C", 0.0, 0.8333, 0.3326], ["C", 0.0, 0.3333, 0.3326], ["H", 0.1667, 0.6667, 0.3113], ["H", 0.3333, 0.0, 0.3113], ["H", 0.1667, 0.1667, 0.3113], ["H", 0.3333, 0.5, 0.3113], ["H", 0.5, 0.8333, 0.3113], ["H", 0.5, 0.3333, 0.3113], ["H", 0.6667, 0.6667, 0.3113], ["H", 0.8333, 0.0, 0.3113], ["H", 0.6667, 0.1667, 0.3113], ["H", 0.8333, 0.5, 0.3113], ["H", 0.0, 0.8333, 0.3113], ["H", 0.0, 0.3333, 0.3113], ["Si", 0.0002, 0.5029, 0.999], ["Si", 0.1736, 0.8402, 0.0005], ["Si", 0.0064, 0.0034, 0.9991], ["Si", 0.1656, 0.3371, 0.0008], ["Si", 0.3328, 0.6688, 0.0008], ["Si", 0.3343, 0.1712, 0.0004], ["Si", 0.4971, 0.5033, 0.0006], ["Si", 0.6681, 0.8379, 0.0065], ["Si", 0.5012, 0.009, 0.9987], ["Si", 0.665, 0.3448, 0.999], ["Si", 0.8417, 0.6748, 0.999], ["Si", 0.8371, 0.1774, 0.9983], ["C", 0.1672, 0.67, 0.0124], ["C", 0.3371, 0.0061, 0.0131], ["C", 0.1665, 0.17, 0.0127], ["C", 0.333, 0.503, 0.0133], ["C", 0.5015, 0.8399, 0.0121], ["C", 0.499, 0.3387, 0.013], ["C", 0.6694, 0.6701, 0.0118], ["C", 0.8369, 0.0058, 0.0108], ["C", 0.6684, 0.1749, 0.0108], ["C", 0.8346, 0.5059, 0.0119], ["C", 0.0042, 0.8387, 0.0127], ["C", 0.0007, 0.3378, 0.013], ["Si", 0.166, 0.6665, 0.05], ["Si", 0.3341, 0.0013, 0.0502], ["Si", 0.1667, 0.1669, 0.0501], ["Si", 0.3326, 0.4996, 0.0505], ["Si", 0.4997, 0.8347, 0.0506], ["Si", 0.4996, 0.3338, 0.0502], ["Si", 0.6673, 0.6665, 0.0505], ["Si", 0.8349, 0.0019, 0.0502], ["Si", 0.667, 0.169, 0.0493], ["Si", 0.8338, 0.5009, 0.0496], ["Si", 0.0012, 0.8342, 0.0501], ["Si", 0.9999, 0.3344, 0.0501], ["C", 0.1667, 0.5, 0.0626], ["C", 0.3333, 0.8333, 0.0626], ["C", 0.1667, 1.0, 0.0626], ["C", 0.3333, 0.3333, 0.0626], ["C", 0.5, 0.6667, 0.0626], ["C", 0.5, 0.1667, 0.0626], ["C", 0.6667, 0.5, 0.0626], ["C", 0.8333, 0.8333, 0.0626], ["C", 0.6667, 1.0, 0.0626], ["C", 0.8333, 0.3333, 0.0626], ["C", 0.0, 0.6667, 0.0626], ["C", 0.0, 0.1667, 0.0626], ["Si", 0.1667, 0.5, 0.1003], ["Si", 0.3333, 0.8333, 0.1003], ["Si", 0.1667, 1.0, 0.1003], ["Si", 0.3333, 0.3333, 0.1003], ["Si", 0.5, 0.6667, 0.1003], ["Si", 0.5, 0.1667, 0.1003], ["Si", 0.6667, 0.5, 0.1003], ["Si", 0.8333, 0.8333, 0.1003], ["Si", 0.6667, 1.0, 0.1003], ["Si", 0.8333, 0.3333, 0.1003], ["Si", 0.0, 0.6667, 0.1003], ["Si", 0.0, 0.1667, 0.1003], ["C", 0.1667, 0.6667, 0.1128], ["C", 0.3333, 0.0, 0.1128], ["C", 0.1667, 0.1667, 0.1128], ["C", 0.3333, 0.5, 0.1128], ["C", 0.5, 0.8333, 0.1128], ["C", 0.5, 0.3333, 0.1128], ["C", 0.6667, 0.6667, 0.1128], ["C", 0.8333, 0.0, 0.1128], ["C", 0.6667, 0.1667, 0.1128], ["C", 0.8333, 0.5, 0.1128], ["C", 0.0, 0.8333, 0.1128], ["C", 0.0, 0.3333, 0.1128], ["Si", 0.1667, 0.6667, 0.1504], ["Si", 0.3333, 0.0, 0.1504], ["Si", 0.1667, 0.1667, 0.1504], ["Si", 0.3333, 0.5, 0.1504], ["Si", 0.5, 0.8333, 0.1504], ["Si", 0.5, 0.3333, 0.1504], ["Si", 0.6667, 0.6667, 0.1504], ["Si", 0.8333, 0.0, 0.1504], ["Si", 0.6667, 0.1667, 0.1504], ["Si", 0.8333, 0.5, 0.1504], ["Si", 0.0, 0.8333, 0.1504], ["Si", 0.0, 0.3333, 0.1504], ["C", 1.0, 0.5, 0.1628], ["C", 0.1667, 0.8333, 0.1628], ["C", 0.0, 0.0, 0.1628], ["C", 0.1667, 0.3333, 0.1628], ["C", 0.3333, 0.6667, 0.1628], ["C", 0.3333, 0.1667, 0.1628], ["C", 0.5, 0.5, 0.1628], ["C", 0.6667, 0.8333, 0.1628], ["C", 0.5, 1.0, 0.1628], ["C", 0.6667, 0.3333, 0.1628], ["C", 0.8333, 0.6667, 0.1628], ["C", 0.8333, 0.1667, 0.1628], ["Si", 1.0, 0.5, 0.2005], ["Si", 0.1667, 0.8333, 0.2005], ["Si", 0.0, 0.0, 0.2005], ["Si", 0.1667, 0.3333, 0.2005], ["Si", 0.3333, 0.6667, 0.2005], ["Si", 0.3333, 0.1667, 0.2005], ["Si", 0.5, 0.5, 0.2005], ["Si", 0.6667, 0.8333, 0.2005], ["Si", 0.5, 1.0, 0.2005], ["Si", 0.6667, 0.3333, 0.2005], ["Si", 0.8333, 0.6667, 0.2005], ["Si", 0.8333, 0.1667, 0.2005], ["C", 0.1667, 0.6667, 0.2131], ["C", 0.3333, 0.0, 0.2131], ["C", 0.1667, 0.1667, 0.2131], ["C", 0.3333, 0.5, 0.2131], ["C", 0.5, 0.8333, 0.2131], ["C", 0.5, 0.3333, 0.2131], ["C", 0.6667, 0.6667, 0.2131], ["C", 0.8333, 0.0, 0.2131], ["C", 0.6667, 0.1667, 0.2131], ["C", 0.8333, 0.5, 0.2131], ["C", 0.0, 0.8333, 0.2131], ["C", 0.0, 0.3333, 0.2131], ["H", 0.1667, 0.6667, 0.2344], ["H", 0.3333, 0.0, 0.2344], ["H", 0.1667, 0.1667, 0.2344], ["H", 0.3333, 0.5, 0.2344], ["H", 0.5, 0.8333, 0.2344], ["H", 0.5, 0.3333, 0.2344], ["H", 0.6667, 0.6667, 0.2344], ["H", 0.8333, 0.0, 0.2344], ["H", 0.6667, 0.1667, 0.2344], ["H", 0.8333, 0.5, 0.2344], ["H", 0.0, 0.8333, 0.2344], ["H", 0.0, 0.3333, 0.2344], ["O", 0.4507, 0.821, 0.8216], ["Nb", 0.2148, 0.0021, 0.6058], ["O", 0.3412, 0.3646, 0.9286], ["O", 0.3439, 0.6704, 0.9692], ["O", 0.5188, 0.4968, 0.5786], ["O", 0.2223, 0.8202, 0.9189], ["O", 0.1685, 0.5069, 0.9221], ["Nb", 0.1769, 0.4794, 0.6003], ["O", 0.5132, 0.9918, 0.5782], ["O", 0.0211, 0.003, 0.9662], ["O", 0.7292, 0.9481, 0.7976], ["O", 0.96, 0.7461, 0.8516], ["O", 0.8042, 0.9738, 0.6223], ["O", 0.8181, 0.2691, 0.9119], ["Nb", 0.3003, 0.2553, 0.7181], ["O", 0.861, 0.9984, 0.8521], ["O", 0.2937, 0.4804, 0.6292], ["Nb", 0.6458, 0.2894, 0.8342], ["Nb", 0.0286, 0.6191, 0.842], ["O", 0.0204, 0.8812, 0.6232], ["O", 0.3304, 0.173, 0.968], ["O", 0.5625, 0.6066, 0.92], ["Hf", 0.0245, 0.8308, 0.9426], ["O", 0.9939, 0.9896, 0.578], ["O", 0.2843, 0.3572, 0.849], ["Hf", 0.9176, 0.8591, 0.8747], ["O", 0.0312, 0.1936, 0.9237], ["O", 0.7091, 0.2044, 0.866], ["O", 0.0079, 0.3842, 0.6227], ["O", 0.4972, 0.5155, 0.9681], ["O", 0.7631, 0.9261, 0.9065], ["O", 0.4289, 0.753, 0.9161], ["O", 0.1672, 0.5519, 0.834], ["O", 0.8483, 0.4696, 0.8332], ["O", 0.6051, 0.9167, 0.868], ["Hf", 0.649, 0.8459, 0.8327], ["O", 0.7973, 0.4664, 0.6215], ["O", 0.4907, 0.0087, 0.9666], ["O", 0.0707, 0.1713, 0.813], ["O", 0.6489, 0.1538, 0.7646], ["Hf", 0.9789, 0.3464, 0.939], ["O", 0.0583, 0.5856, 0.8795], ["O", 0.2274, 0.3419, 0.742], ["O", 0.497, 0.834, 0.6271], ["Nb", 0.2493, 0.7124, 0.8905], ["Nb", 0.6221, 0.9648, 0.607], ["O", 0.2898, 0.2008, 0.7802], ["Nb", 0.5916, 0.7645, 0.8941], ["Nb", 0.6421, 0.2687, 0.8972], ["O", 0.5294, 0.0639, 0.907], ["Nb", 0.1757, 0.2863, 0.7796], ["O", 0.0077, 0.4872, 0.5785], ["O", 0.3309, 0.3304, 0.6805], ["O", 0.6481, 0.3716, 0.9673], ["O", 0.1639, 0.336, 0.9679], ["Nb", 0.333, 0.3374, 0.6434], ["O", 0.9944, 0.4919, 0.967], ["O", 0.6848, 0.3518, 0.5786], ["Hf", 0.4745, 0.1914, 0.772], ["O", 0.6771, 0.8469, 0.5791], ["O", 0.6923, 0.7285, 0.8666], ["O", 0.3826, 0.6389, 0.8712], ["O", 0.7612, 0.2093, 0.8164], ["O", 0.9695, 0.2324, 0.7708], ["O", 0.7103, 0.6766, 0.6228], ["O", 0.4633, 0.1029, 0.8362], ["O", 0.4614, 0.2631, 0.7354], ["O", 0.7177, 0.4614, 0.916], ["O", 0.924, 0.7815, 0.9095], ["O", 0.3248, 0.1546, 0.5788], ["Hf", 0.3594, 0.5684, 0.9381], ["O", 0.5945, 0.3495, 0.8671], ["O", 0.8581, 0.6947, 0.9668], ["O", 0.2765, 0.456, 0.7974], ["O", 0.34, 0.9971, 0.6261], ["O", 0.5841, 0.3275, 0.8018], ["Nb", 0.6605, 0.5082, 0.6049], ["O", 0.1709, 0.0769, 0.7175], ["Nb", 0.8264, 0.3222, 0.6054], ["O", 0.283, 0.8348, 0.8633], ["O", 0.3068, 0.642, 0.5789], ["O", 0.4802, 0.2409, 0.9231], ["O", 0.1664, 0.3382, 0.5779], ["O", 0.6957, 0.1603, 0.6237], ["O", 0.8274, 0.1829, 0.5781], ["Nb", 0.1801, 0.1916, 0.9409], ["O", 0.1729, 0.8507, 0.5788], ["O", 0.9987, 0.2576, 0.8699], ["O", 0.5336, 0.6348, 0.8246], ["O", 0.8531, 0.1907, 0.9666], ["O", 0.2073, 0.1675, 0.6288], ["Nb", 0.8587, 0.8571, 0.6057], ["O", 0.1468, 0.7743, 0.8165], ["O", 0.1883, 0.034, 0.9264], ["O", 0.8218, 0.6719, 0.5789], ["Hf", 0.3786, 0.0155, 0.9353], ["Nb", 0.3389, 0.5414, 0.8351], ["Nb", 0.782, 0.1342, 0.785], ["O", 0.1849, 0.8512, 0.9682], ["Nb", 0.5659, 0.4301, 0.938], ["O", 0.5138, 0.3845, 0.6306], ["O", 0.3739, 0.9918, 0.7869], ["Nb", 0.3448, 0.914, 0.8211], ["O", 0.1109, 0.0482, 0.8692], ["Nb", 0.0938, 0.1861, 0.8495], ["Hf", 0.8008, 0.101, 0.8821]]}, "structure_after_r2scan": {"lattice_angstrom": [[9.228, 5.328, 0.0], [-9.228, 5.328, 0.0], [0.0, 0.0, 50.219]], "sites_fractional": [["Si", 0.0014, 0.4994, 0.5456], ["Si", 0.1673, 0.8348, 0.5461], ["Si", 0.9979, 0.9979, 0.5453], ["Si", 0.1663, 0.3309, 0.5443], ["Si", 0.3304, 0.6638, 0.546], ["Si", 0.3327, 0.1635, 0.5464], ["Si", 0.5024, 0.4986, 0.5457], ["Si", 0.6667, 0.8341, 0.5461], ["Si", 0.5007, 0.9983, 0.5459], ["Si", 0.6674, 0.3335, 0.5456], ["Si", 0.8328, 0.6677, 0.5458], ["Si", 0.8324, 0.1686, 0.5454], ["C", 0.1663, 0.667, 0.5336], ["C", 0.3346, 0.9993, 0.5333], ["C", 0.1662, 0.1648, 0.5335], ["C", 0.3345, 0.4989, 0.5336], ["C", 0.4983, 0.83, 0.5338], ["C", 0.4994, 0.3311, 0.5336], ["C", 0.6665, 0.6674, 0.5333], ["C", 0.8326, 0.0012, 0.5334], ["C", 0.6657, 0.1668, 0.5331], ["C", 0.8347, 0.501, 0.5337], ["C", 0.9996, 0.8323, 0.5332], ["C", 0.0006, 0.333, 0.5328], ["Si", 0.1665, 0.667, 0.4958], ["Si", 0.3337, 0.9999, 0.4959], ["Si", 0.1665, 0.1661, 0.4957], ["Si", 0.3339, 0.5, 0.4957], ["Si", 0.4994, 0.8323, 0.4959], ["Si", 0.4997, 0.3324, 0.4959], ["Si", 0.6666, 0.667, 0.4958], ["Si", 0.8331, 0.0002, 0.4957], ["Si", 0.6661, 0.1667, 0.4957], ["Si", 0.8338, 0.5004, 0.4958], ["Si", 0.9997, 0.8328, 0.4957], ["Si", 0.9998, 0.3331, 0.4954], ["C", 0.1667, 0.5, 0.4831], ["C", 0.3333, 0.8333, 0.4831], ["C", 0.1667, 1.0, 0.4831], ["C", 0.3333, 0.3333, 0.4831], ["C", 0.5, 0.6667, 0.4831], ["C", 0.5, 0.1667, 0.4831], ["C", 0.6667, 0.5, 0.4831], ["C", 0.8333, 0.8333, 0.4831], ["C", 0.6667, 1.0, 0.4831], ["C", 0.8333, 0.3333, 0.4831], ["C", 0.0, 0.6667, 0.4831], ["C", 0.0, 0.1667, 0.4831], ["Si", 0.1667, 0.5, 0.4454], ["Si", 0.3333, 0.8333, 0.4454], ["Si", 0.1667, 1.0, 0.4454], ["Si", 0.3333, 0.3333, 0.4454], ["Si", 0.5, 0.6667, 0.4454], ["Si", 0.5, 0.1667, 0.4454], ["Si", 0.6667, 0.5, 0.4454], ["Si", 0.8333, 0.8333, 0.4454], ["Si", 0.6667, 1.0, 0.4454], ["Si", 0.8333, 0.3333, 0.4454], ["Si", 0.0, 0.6667, 0.4454], ["Si", 0.0, 0.1667, 0.4454], ["C", 0.1667, 0.6667, 0.4329], ["C", 0.3333, 0.0, 0.4329], ["C", 0.1667, 0.1667, 0.4329], ["C", 0.3333, 0.5, 0.4329], ["C", 0.5, 0.8333, 0.4329], ["C", 0.5, 0.3333, 0.4329], ["C", 0.6667, 0.6667, 0.4329], ["C", 0.8333, 0.0, 0.4329], ["C", 0.6667, 0.1667, 0.4329], ["C", 0.8333, 0.5, 0.4329], ["C", 0.0, 0.8333, 0.4329], ["C", 0.0, 0.3333, 0.4329], ["Si", 0.1667, 0.6667, 0.3953], ["Si", 0.3333, 0.0, 0.3953], ["Si", 0.1667, 0.1667, 0.3953], ["Si", 0.3333, 0.5, 0.3953], ["Si", 0.5, 0.8333, 0.3953], ["Si", 0.5, 0.3333, 0.3953], ["Si", 0.6667, 0.6667, 0.3953], ["Si", 0.8333, 0.0, 0.3953], ["Si", 0.6667, 0.1667, 0.3953], ["Si", 0.8333, 0.5, 0.3953], ["Si", 0.0, 0.8333, 0.3953], ["Si", 0.0, 0.3333, 0.3953], ["C", 1.0, 0.5, 0.3829], ["C", 0.1667, 0.8333, 0.3829], ["C", 0.0, 0.0, 0.3829], ["C", 0.1667, 0.3333, 0.3829], ["C", 0.3333, 0.6667, 0.3829], ["C", 0.3333, 0.1667, 0.3829], ["C", 0.5, 0.5, 0.3829], ["C", 0.6667, 0.8333, 0.3829], ["C", 0.5, 1.0, 0.3829], ["C", 0.6667, 0.3333, 0.3829], ["C", 0.8333, 0.6667, 0.3829], ["C", 0.8333, 0.1667, 0.3829], ["Si", 1.0, 0.5, 0.3451], ["Si", 0.1667, 0.8333, 0.3451], ["Si", 0.0, 0.0, 0.3451], ["Si", 0.1667, 0.3333, 0.3451], ["Si", 0.3333, 0.6667, 0.3451], ["Si", 0.3333, 0.1667, 0.3451], ["Si", 0.5, 0.5, 0.3451], ["Si", 0.6667, 0.8333, 0.3451], ["Si", 0.5, 1.0, 0.3451], ["Si", 0.6667, 0.3333, 0.3451], ["Si", 0.8333, 0.6667, 0.3451], ["Si", 0.8333, 0.1667, 0.3451], ["C", 0.1667, 0.6667, 0.3326], ["C", 0.3333, 0.0, 0.3326], ["C", 0.1667, 0.1667, 0.3326], ["C", 0.3333, 0.5, 0.3326], ["C", 0.5, 0.8333, 0.3326], ["C", 0.5, 0.3333, 0.3326], ["C", 0.6667, 0.6667, 0.3326], ["C", 0.8333, 0.0, 0.3326], ["C", 0.6667, 0.1667, 0.3326], ["C", 0.8333, 0.5, 0.3326], ["C", 0.0, 0.8333, 0.3326], ["C", 0.0, 0.3333, 0.3326], ["H", 0.1667, 0.6667, 0.3113], ["H", 0.3333, 0.0, 0.3113], ["H", 0.1667, 0.1667, 0.3113], ["H", 0.3333, 0.5, 0.3113], ["H", 0.5, 0.8333, 0.3113], ["H", 0.5, 0.3333, 0.3113], ["H", 0.6667, 0.6667, 0.3113], ["H", 0.8333, 0.0, 0.3113], ["H", 0.6667, 0.1667, 0.3113], ["H", 0.8333, 0.5, 0.3113], ["H", 0.0, 0.8333, 0.3113], ["H", 0.0, 0.3333, 0.3113], ["Si", 0.9972, 0.4964, 0.9982], ["Si", 0.1721, 0.8352, 0.0003], ["Si", 0.0038, 0.997, 0.9995], ["Si", 0.1646, 0.3331, 0.0003], ["Si", 0.3314, 0.6636, 0.0004], ["Si", 0.3322, 0.168, 0.0007], ["Si", 0.4951, 0.497, 0.0005], ["Si", 0.6661, 0.8335, 0.0061], ["Si", 0.4988, 0.0032, 0.9984], ["Si", 0.663, 0.3377, 0.9991], ["Si", 0.8394, 0.6688, 0.9992], ["Si", 0.8345, 0.1702, 0.9988], ["C", 0.1652, 0.6648, 0.0119], ["C", 0.3353, 0.0023, 0.0128], ["C", 0.1642, 0.1662, 0.0126], ["C", 0.3317, 0.4987, 0.0132], ["C", 0.4993, 0.8351, 0.012], ["C", 0.4983, 0.3341, 0.0132], ["C", 0.6673, 0.6658, 0.0115], ["C", 0.8351, 0.0005, 0.0113], ["C", 0.6663, 0.1691, 0.0109], ["C", 0.8328, 0.5003, 0.0117], ["C", 0.0028, 0.8333, 0.0128], ["C", 0.9995, 0.3334, 0.0126], ["Si", 0.1654, 0.6653, 0.0496], ["Si", 0.3339, 0.0008, 0.05], ["Si", 0.1661, 0.1663, 0.0501], ["Si", 0.3321, 0.4988, 0.0503], ["Si", 0.4993, 0.8339, 0.0505], ["Si", 0.4993, 0.333, 0.0503], ["Si", 0.6669, 0.6658, 0.0505], ["Si", 0.8344, 0.0008, 0.0503], ["Si", 0.6664, 0.1678, 0.0492], ["Si", 0.8338, 0.4999, 0.0495], ["Si", 0.0011, 0.8333, 0.05], ["Si", 0.9999, 0.3339, 0.0499], ["C", 0.1667, 0.5, 0.0626], ["C", 0.3333, 0.8333, 0.0626], ["C", 0.1667, 1.0, 0.0626], ["C", 0.3333, 0.3333, 0.0626], ["C", 0.5, 0.6667, 0.0626], ["C", 0.5, 0.1667, 0.0626], ["C", 0.6667, 0.5, 0.0626], ["C", 0.8333, 0.8333, 0.0626], ["C", 0.6667, 1.0, 0.0626], ["C", 0.8333, 0.3333, 0.0626], ["C", 0.0, 0.6667, 0.0626], ["C", 0.0, 0.1667, 0.0626], ["Si", 0.1667, 0.5, 0.1003], ["Si", 0.3333, 0.8333, 0.1003], ["Si", 0.1667, 1.0, 0.1003], ["Si", 0.3333, 0.3333, 0.1003], ["Si", 0.5, 0.6667, 0.1003], ["Si", 0.5, 0.1667, 0.1003], ["Si", 0.6667, 0.5, 0.1003], ["Si", 0.8333, 0.8333, 0.1003], ["Si", 0.6667, 1.0, 0.1003], ["Si", 0.8333, 0.3333, 0.1003], ["Si", 0.0, 0.6667, 0.1003], ["Si", 0.0, 0.1667, 0.1003], ["C", 0.1667, 0.6667, 0.1128], ["C", 0.3333, 0.0, 0.1128], ["C", 0.1667, 0.1667, 0.1128], ["C", 0.3333, 0.5, 0.1128], ["C", 0.5, 0.8333, 0.1128], ["C", 0.5, 0.3333, 0.1128], ["C", 0.6667, 0.6667, 0.1128], ["C", 0.8333, 0.0, 0.1128], ["C", 0.6667, 0.1667, 0.1128], ["C", 0.8333, 0.5, 0.1128], ["C", 0.0, 0.8333, 0.1128], ["C", 0.0, 0.3333, 0.1128], ["Si", 0.1667, 0.6667, 0.1504], ["Si", 0.3333, 0.0, 0.1504], ["Si", 0.1667, 0.1667, 0.1504], ["Si", 0.3333, 0.5, 0.1504], ["Si", 0.5, 0.8333, 0.1504], ["Si", 0.5, 0.3333, 0.1504], ["Si", 0.6667, 0.6667, 0.1504], ["Si", 0.8333, 0.0, 0.1504], ["Si", 0.6667, 0.1667, 0.1504], ["Si", 0.8333, 0.5, 0.1504], ["Si", 0.0, 0.8333, 0.1504], ["Si", 0.0, 0.3333, 0.1504], ["C", 1.0, 0.5, 0.1628], ["C", 0.1667, 0.8333, 0.1628], ["C", 0.0, 0.0, 0.1628], ["C", 0.1667, 0.3333, 0.1628], ["C", 0.3333, 0.6667, 0.1628], ["C", 0.3333, 0.1667, 0.1628], ["C", 0.5, 0.5, 0.1628], ["C", 0.6667, 0.8333, 0.1628], ["C", 0.5, 1.0, 0.1628], ["C", 0.6667, 0.3333, 0.1628], ["C", 0.8333, 0.6667, 0.1628], ["C", 0.8333, 0.1667, 0.1628], ["Si", 1.0, 0.5, 0.2005], ["Si", 0.1667, 0.8333, 0.2005], ["Si", 0.0, 0.0, 0.2005], ["Si", 0.1667, 0.3333, 0.2005], ["Si", 0.3333, 0.6667, 0.2005], ["Si", 0.3333, 0.1667, 0.2005], ["Si", 0.5, 0.5, 0.2005], ["Si", 0.6667, 0.8333, 0.2005], ["Si", 0.5, 1.0, 0.2005], ["Si", 0.6667, 0.3333, 0.2005], ["Si", 0.8333, 0.6667, 0.2005], ["Si", 0.8333, 0.1667, 0.2005], ["C", 0.1667, 0.6667, 0.2131], ["C", 0.3333, 0.0, 0.2131], ["C", 0.1667, 0.1667, 0.2131], ["C", 0.3333, 0.5, 0.2131], ["C", 0.5, 0.8333, 0.2131], ["C", 0.5, 0.3333, 0.2131], ["C", 0.6667, 0.6667, 0.2131], ["C", 0.8333, 0.0, 0.2131], ["C", 0.6667, 0.1667, 0.2131], ["C", 0.8333, 0.5, 0.2131], ["C", 0.0, 0.8333, 0.2131], ["C", 0.0, 0.3333, 0.2131], ["H", 0.1667, 0.6667, 0.2344], ["H", 0.3333, 0.0, 0.2344], ["H", 0.1667, 0.1667, 0.2344], ["H", 0.3333, 0.5, 0.2344], ["H", 0.5, 0.8333, 0.2344], ["H", 0.5, 0.3333, 0.2344], ["H", 0.6667, 0.6667, 0.2344], ["H", 0.8333, 0.0, 0.2344], ["H", 0.6667, 0.1667, 0.2344], ["H", 0.8333, 0.5, 0.2344], ["H", 0.0, 0.8333, 0.2344], ["H", 0.0, 0.3333, 0.2344], ["O", 0.4179, 0.7503, 0.8221], ["Nb", 0.2113, 0.9965, 0.6051], ["O", 0.3277, 0.3334, 0.9276], ["O", 0.3411, 0.6596, 0.9686], ["O", 0.5178, 0.4953, 0.5782], ["O", 0.1921, 0.7775, 0.9189], ["O", 0.1539, 0.4769, 0.9214], ["Nb", 0.1765, 0.4779, 0.6003], ["O", 0.5118, 0.9899, 0.578], ["O", 0.0184, 0.9912, 0.9667], ["O", 0.7022, 0.8831, 0.7978], ["O", 0.9275, 0.6829, 0.8515], ["O", 0.8041, 0.9742, 0.6217], ["O", 0.7968, 0.2359, 0.912], ["Nb", 0.282, 0.2047, 0.7167], ["O", 0.8376, 0.9462, 0.8525], ["O", 0.2885, 0.4688, 0.6294], ["Nb", 0.619, 0.2289, 0.8336], ["Nb", 0.0013, 0.5588, 0.8422], ["O", 0.0165, 0.8748, 0.6226], ["O", 0.3266, 0.1746, 0.9684], ["O", 0.5408, 0.5728, 0.9205], ["Hf", 0.0176, 0.8037, 0.9418], ["O", 0.9915, 0.9867, 0.5778], ["O", 0.2612, 0.3037, 0.8503], ["Hf", 0.8926, 0.8043, 0.8737], ["O", 0.0189, 0.1704, 0.9254], ["O", 0.69, 0.1612, 0.8661], ["O", 0.0059, 0.3784, 0.6223], ["O", 0.4873, 0.4955, 0.968], ["O", 0.7312, 0.8881, 0.9082], ["O", 0.4038, 0.7165, 0.9161], ["O", 0.1379, 0.4909, 0.8344], ["O", 0.8215, 0.4095, 0.8327], ["O", 0.5812, 0.8699, 0.8671], ["Hf", 0.6225, 0.7877, 0.8332], ["O", 0.7988, 0.4691, 0.6208], ["O", 0.4869, 0.9965, 0.9662], ["O", 0.0488, 0.1123, 0.814], ["O", 0.6252, 0.0877, 0.7647], ["Hf", 0.9615, 0.3213, 0.9386], ["O", 0.0281, 0.5295, 0.8801], ["O", 0.2079, 0.2796, 0.7431], ["O", 0.4956, 0.8312, 0.6261], ["Nb", 0.2192, 0.6592, 0.8916], ["Nb", 0.6216, 0.9642, 0.6065], ["O", 0.2672, 0.1385, 0.7814], ["Nb", 0.5658, 0.7242, 0.8949], ["Nb", 0.6188, 0.2272, 0.8969], ["O", 0.5071, 0.0201, 0.9054], ["Nb", 0.1552, 0.2262, 0.7803], ["O", 0.0082, 0.486, 0.5785], ["O", 0.3262, 0.3042, 0.6815], ["O", 0.6447, 0.3545, 0.967], ["O", 0.1656, 0.3332, 0.9671], ["Nb", 0.3296, 0.3281, 0.6441], ["O", 0.9868, 0.4778, 0.966], ["O", 0.6819, 0.3491, 0.5785], ["Hf", 0.4475, 0.1218, 0.7713], ["O", 0.6759, 0.8452, 0.5788], ["O", 0.6664, 0.6811, 0.868], ["O", 0.3542, 0.5883, 0.8721], ["O", 0.7336, 0.1448, 0.8166], ["O", 0.9467, 0.1673, 0.7715], ["O", 0.703, 0.674, 0.6221], ["O", 0.4394, 0.0398, 0.8357], ["O", 0.4289, 0.1874, 0.735], ["O", 0.6862, 0.425, 0.9141], ["O", 0.9051, 0.7511, 0.91], ["O", 0.3235, 0.1508, 0.5786], ["Hf", 0.3416, 0.5346, 0.9398], ["O", 0.5626, 0.2926, 0.8661], ["O", 0.8551, 0.6823, 0.9671], ["O", 0.2547, 0.3959, 0.7986], ["O", 0.3353, 0.991, 0.6256], ["O", 0.5609, 0.2628, 0.8006], ["Nb", 0.6572, 0.5053, 0.6046], ["O", 0.1464, 0.0319, 0.7112], ["Nb", 0.8256, 0.3212, 0.6053], ["O", 0.2515, 0.775, 0.8629], ["O", 0.307, 0.6388, 0.5788], ["O", 0.4645, 0.1978, 0.9246], ["O", 0.1656, 0.3368, 0.5779], ["O", 0.6914, 0.1601, 0.6232], ["O", 0.8265, 0.1823, 0.5779], ["Nb", 0.1677, 0.1631, 0.9416], ["O", 0.1721, 0.8465, 0.5784], ["O", 0.9771, 0.2033, 0.8709], ["O", 0.5101, 0.575, 0.8262], ["O", 0.8468, 0.1743, 0.967], ["O", 0.2053, 0.1641, 0.6282], ["Nb", 0.8554, 0.8539, 0.6054], ["O", 0.1177, 0.7137, 0.8163], ["O", 0.1797, 0.0081, 0.9264], ["O", 0.8207, 0.67, 0.5787], ["Hf", 0.3636, 0.9747, 0.9348], ["Nb", 0.3148, 0.487, 0.8361], ["Nb", 0.7582, 0.07, 0.7854], ["O", 0.1853, 0.8437, 0.9679], ["Nb", 0.5438, 0.3913, 0.9385], ["O", 0.5083, 0.3774, 0.6297], ["O", 0.3466, 0.922, 0.7866], ["Nb", 0.3164, 0.8492, 0.8211], ["O", 0.0892, 0.9894, 0.8685], ["Nb", 0.072, 0.1309, 0.8503], ["Hf", 0.7766, 0.0535, 0.8818]]}, "definitions": "The barrier for holes is the channel's valence edge less the insulator's, and that for electrons is the insulator's conduction edge less the channel's. By our own rule, the glass's valence edge passes over one filled level for every 20 anions, which in oxides usually puts it 0.2 to 0.7 eV under the highest, and with nitrogen can put it further. Its conduction edge passes over up to as many empty levels that are spread over fewer than ten atoms.", "run_times": ["r²SCAN and HSE06 on the channel's crystal (8 atoms): 8 s on 16 vCPUs (Intel Xeon).", "melt, quench and vibrations of the glass with PET-MAD, 6 runs (97 atoms): 1,146 to 1,656 s each on 4 vCPUs (Intel Xeon).", "r²SCAN relaxation of the glass in the DFT code, 6 runs (97 atoms): 334 to 784 s each on 16 vCPUs (AMD EPYC).", "levels of the glass in the DFT code, once with HSE06 and twice with dielectric-dependent PBE0, 6 runs (97 atoms): 303 to 665 s each on 16 vCPUs (AMD EPYC, Intel Xeon).", "melt and quench of the insulator on the channel with PET-MAD, 10 runs (274 atoms): 1,263 to 2,039 s each on 16 vCPUs (AMD EPYC).", "r²SCAN relaxation of the stack in the DFT code, 10 runs (370 atoms): 253 to 561 s each on 16 vCPUs (AMD EPYC, Intel Xeon)."]}